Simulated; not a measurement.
{"formula": "Ni5As", "space_group": "Cmmm", "property": "electric field gradients and quadrupole couplings", "method": {"name": "r²SCAN", "program": "our DFT code", "known_error": "In our tests on 74 crystals, none a known magnet or with a U, 83 quadrupole couplings lay typically 10% from the measured ones, but small ones can be far off, and in four salts with nearly degenerate d orbitals Fe's Mössbauer splittings were mostly 1.6 to 3 times too large."}, "notes": ["The gradients are for atoms at rest. Vzz is the tensor's principal value of largest size. A coupling is the size of eQVzz/h, for the isotope's tabulated quadrupole moment Q (Stone, IAEA, INDC(NDS)-0833, 2021). A site's number counts its element's sites in the structure's order.", "The gradients are those of the magnetic state, whose order, uneven filling of the orbitals or slight distortion can give a site a gradient or an asymmetry that the structure's symmetry forbids. Where it makes a site's atoms differ, the largest is given. An NQR line leaves out the hyperfine field of that order, which would split it."], "caution": "Some of these results are doubtful; see the notes after them.", "structure": {"cell": {"a": 3.552, "b": 10.494, "c": 3.536}, "sites": [["Ni", "2a", 0, 0, 0], ["Ni", "4i", 0, 0.3312, 0], ["Ni", "4j", 0, 0.1659, 0.5], ["As", "2c", 0.5, 0, 0.5]], "relaxed_in": "r²SCAN", "starting_structure": "a calculated one from the Alexandria database"}, "values": {"sites": {"Ni1": {"Vzz_1e21_V_per_m2": -3.51, "asymmetry": 0.76, "isotope": "61Ni", "quadrupole_coupling_size_MHz": 13.7, "highest_NQR_line_MHz": 7.5}, "Ni2": {"Vzz_1e21_V_per_m2": -2.26, "asymmetry": 0.33, "isotope": "61Ni", "quadrupole_coupling_size_MHz": 8.85, "highest_NQR_line_MHz": 4.51}, "Ni3": {"Vzz_1e21_V_per_m2": -0.67, "asymmetry": 0.25, "isotope": "61Ni", "quadrupole_coupling_size_MHz": 2.63, "highest_NQR_line_MHz": 1.33}, "As": {"Vzz_1e21_V_per_m2": 0.68, "asymmetry": 0.55, "Vzz_axis": "along b", "isotope": "75As", "quadrupole_coupling_size_MHz": 5.08, "highest_NQR_line_MHz": 2.67}}}, "ground_state": {"method": "r²SCAN", "program": "our DFT code", "energy_above_hull_meV_per_atom": 61, "magnetic_order": "ferromagnetic"}, "notes_on_the_results": {"notes": ["By Löwdin's projections, As's p orbital along the axis of Vzz holds 1.27 electrons, and the two across it 1.27 each on average. These counts move charge from anions to cations, so they compare only between sites with like neighbours, and to about 0.03 electron. In our tests an imbalance of under 0.2 electron followed the gradient poorly.", "The gradient at Ni1, Ni2 and Ni3 is less sure than the known error says. In our repeats of gradients over 0.3 × 10²¹ V/m² that passed our other checks, our DFT code's and VASP's sizes differed by over a quarter at 17 of 48 sites of Ni and 12 of 44 of Ir, against 4% of all others.", "At Ni1, Ni2 and Ni3, a coarser mesh of k-points may change the gradient by up to a quarter, or by 0.04 × 10²¹ V/m² where it is small.", "The remaining notes are on the crystal's structure and ground state.", "DFT often gives a metal weak moments that the real one lacks, so this one's may not be real."]}, "run_times": {"this_property": ["Our DFT code, r²SCAN single point with electric field gradients, 2 runs (6 atoms, spin-polarised): 60 s (2,808 k-points) and 2.6 min (6,048 k-points) on 16 vCPUs (Intel Xeon).", "Our DFT code, r²SCAN single point (6 atoms, 1,344 k-points, spin-polarised): 79 s on 4 vCPUs (Intel Xeon).", "Together these used 63 vCPU-minutes."]}}